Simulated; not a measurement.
{"formula": "TaNiPt2", "space_group": "I4/mmm", "property": "relaxed structure and formation energy", "method": {"name": "r²SCAN", "program": "dft", "known_error": "On alloys and other crystals with few anions or none in our tests, it missed measured formation enthalpies by 0.05 eV per atom and volumes by 1.5% on average. Its competing phases and elements may have used any of our builds. Put on one zero, their energies agreed within 0.13 meV per atom in nine of ten, but about one magnetic run in fifty ended in another state."}, "notes": ["A learned potential took the relaxation's first steps, and DFT finished it. No distortion of lower symmetry was looked for, except any that an order of spins or orbitals brings, so the crystal may be unstable against one.", "The values with spin–orbit coupling rest on a further run, with no atom moved. All the others leave it out.", "The hull is built from a list of measured and predicted phases of these elements, in the same method. Most of those were relaxed by a learned potential and then loosely by DFT, which in a few left the potential's cell as it was.", "In our tests the cohesive energies of 22 transition metals missed by 0.4 eV per atom on average, and a compound carries its elements' errors in proportion.", "The states at the Fermi level are averaged over about 0.1 eV.", "The formation energy is relative to bcc Ta, ferromagnetic fcc Ni and fcc Pt."], "structure": {"cell": {"a": 3.854, "c": 7.798}, "sites": [["Ta", "2a", 0, 0, 0], ["Ni", "2b", 0, 0, 0.5], ["Pt", "4d", 0, 0.5, 0.25]], "relaxed_in": "r²SCAN", "before_relaxation": {"source": "a calculated one from the Alexandria database", "space_group": "I4/mmm", "cell": {"a": 3.893, "c": 7.841}, "sites": [["Ta", "2a", 0, 0, 0], ["Ni", "2b", 0, 0, 0.5], ["Pt", "4d", 0, 0.5, 0.25]]}}, "values": {"formation_energy_eV_per_atom": -0.687, "energy_above_hull_meV_per_atom": 12, "cohesive_energy_eV_per_atom": 6.68, "band_gap_eV": 0.0, "states_at_fermi_level_per_eV_per_atom": 0.39, "unenhanced_sommerfeld_coefficient_mJ_per_K2_per_mol_of_atoms": 0.93, "density_g_per_cm3": 18.06, "volume_Å3_per_atom": 14.47, "magnetic_order": "none", "formation_energy_with_spin_orbit_eV_per_atom": -0.683, "band_gap_with_spin_orbit_eV": 0.0, "states_at_fermi_level_with_spin_orbit_per_eV_per_atom": 0.4, "dimensions_of_bonding": 3, "is_polar": false, "nearest_neighbours_Å": {"Pt–Pt": 2.72, "Ta–Ni": 2.72}, "neighbours": {"Ta": "4 Ni at 2.72 Å and 8 Pt at 2.74 Å [cuboctahedron]", "Ni": "4 Ta at 2.72 Å and 8 Pt at 2.74 Å [cuboctahedron]", "Pt": "4 Pt at 2.72 Å, 4 Ta at 2.74 Å and 4 Ni at 2.74 Å [cuboctahedron]"}, "shortest_distances_of_other_pairs_Å": {"Ta–Ta": 3.85, "Ni–Ni": 3.85}, "lowest_mixture_of_other_formulas": [{"formula": "TaPt3", "space_group": "P2_1/m", "share_of_atoms": 0.5, "formation_energy_eV_per_atom": -0.769, "structure_is_from": "the Materials Project"}, {"formula": "TaNi2Pt", "space_group": "Pmn2_1", "share_of_atoms": 0.5, "formation_energy_eV_per_atom": -0.537, "structure_is_from": "our own calculations"}], "energy_above_that_mixture_meV_per_atom": -34}, "notes_on_the_results": {"notes": ["The crystal lies 12 meV per atom above another structure of this formula, one from OQMD in space group Pmmn. That structure has a formation energy of −0.699 eV per atom and 14.5 Å³ per atom, and is listed with 8 atoms in its primitive cell. On its own mesh of k-points, that structure's gap is zero in r²SCAN.", "No lower state came from starting with parallel or opposed spins."]}, "run_times": {"relaxation_and_ground_state": ["The learned potential PET-OMat, first guess at the structure, which DFT may not use (4 atoms): 7 s on 4 vCPUs (AMD EPYC).", "r²SCAN single point, 8 runs: from 5 s (4 atoms, 600 k-points, light settings) to 34 s (8 atoms, 300 k-points, spin-polarised, light settings) on 4 vCPUs (Intel Xeon), summing to 1.9 min.", "r²SCAN relaxation (4 atoms, 800 k-points, 5 steps): 11 s on 4 vCPUs (Intel Xeon).", "r²SCAN relaxation (4 atoms, 3,456 k-points, 5 steps): 22 s on 16 vCPUs (Intel Xeon).", "r²SCAN single point with band energies (4 atoms, 800 k-points, bands at 301 k-points): 14 s on 4 vCPUs (Intel Xeon).", "r²SCAN single point with density of states (4 atoms, 15×15×15 k-mesh): 24 s on 4 vCPUs (Intel Xeon).", "r²SCAN+SOC single point with density of states (4 atoms, 15×15×15 k-mesh): 29 s on 16 vCPUs (Intel Xeon).", "Together these used 25 vCPU-minutes."]}}